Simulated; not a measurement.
{"formula": "Hg3CdS4", "space_group": "Pmn2_1", "property": "point defect", "of": {"defect": "S vacancy", "site": ["S", "2a", 0, 0.8332, 0.1262]}, "method": {"name": "r²SCAN+rVV10 supercell at one k-point, searched from several starting structures in PBEsol, corrected for its size, and set against HSE06's band edges", "program": "VASP 6.6.1, with our DFT code for the band edges and the permittivity, and pydefect 0.10.1 for the correction", "known_error": "Seven anion vacancies' levels were 0.6 eV from measured ones on average; formation energies were 0.5 eV off for Schottky and Frenkel pairs, nearly all in halides, and a like calculation of neutral oxygen vacancies was 0.8 eV off."}, "caution": "Some of these results are doubtful; see the notes after them.", "structure": {"cell": {"a": 8.323, "b": 7.209, "c": 6.791}, "sites": [["Hg", "2a", 0, 0.1672, 0], ["Hg", "4b", 0.2497, 0.3333, 0.4999], ["Cd", "2a", 0, 0.8327, 0.4997], ["S", "2a", 0, 0.1641, 0.6231], ["S", "2a", 0, 0.8332, 0.1262], ["S", "4b", 0.2486, 0.6673, 0.6229]], "relaxed_in": "r²SCAN+rVV10", "starting_structure": "a calculated one from the Alexandria database"}, "values": {"host_band_gap_eV": 0.89, "stable_charges": [2, 0], "further_charges_may_be_stable": true, "transition_levels": [{"charges": "+2/0", "above_valence_band_eV": 0.6, "below_conduction_band_eV": 0.29}], "formation_energy_with_fermi_level_at_valence_band_top_eV": {"+2": -0.24, "0": 0.97}, "formation_energy_with_fermi_level_in_mid_gap_eV": 0.65, "growth_for_these_energies": {"favours_the_defect": "most", "chemical_potentials_from_elements_at_0_K_eV": {"S": -0.48}, "in_equilibrium_with": ["the phases into which the crystal would decompose, in its place", "elemental Hg", "solid HgS from the Materials Project"]}, "opposite_growth": {"chemical_potentials_from_elements_at_0_K_eV": {"S": 0.0}, "in_equilibrium_with": ["the phases into which the crystal would decompose, in its place", "elemental S"], "adds_to_formation_energy_eV": 0.48}}, "ground_state": {"method": "r²SCAN+rVV10", "program": "our DFT code", "energy_above_hull_meV_per_atom": 36, "magnetic_order": "none"}, "notes_on_the_results": {"notes": ["Charges from +2 to 0 were calculated, in a supercell of 48 atoms whose images lie 9.9 Å apart. There, at one mean-value k-point, away from Γ, VASP relaxed nine defect structures with PBEsol, and then, with r²SCAN+rVV10, the best at each charge that the defect held. A relaxation stops, often at its first step in the second functional, once it is predicted to gain under 4 meV more in the first or 8 meV in the second, and that gain is counted. One that runs out of steps may have up to 50 meV left. The size correction (after Kumagai and Oba) uses a static permittivity of 15.6 to 16.8 by axis, from our DFT code's perturbation theory with r²SCAN. That functional gives this crystal a direct gap of only 0.31 eV, so the permittivity is a rough one, from a coarse k-mesh that avoids the points of high symmetry. Of three sites it is on the one that is lowest at a charge of +2, by 0.01 and 0.03 eV in PBEsol. Its other charges were started only there, and on another site its levels may differ.", "Aligned by the mean electrostatic potential, HSE06's valence-band top lies 0.34 eV below r²SCAN+rVV10's, and its conduction-band bottom 0.29 eV above r²SCAN+rVV10's, whose gap is 0.26 eV with the supercell's settings. These values leave out spin–orbit coupling, which narrows the ground state's gap by 0.04 eV. Unless it is said below, a deep level stays put while those edges move, so its depth changes by that edge's shift.", "The level (+2/0) takes more than one electron at once (negative U), and there the charge +1 lies 0.27 eV higher by a hydrogen-like estimate.", "At a charge of +2, its nearest Cd (at first 2.54 Å away) moves about 0.65 Å outwards, and its 3 nearest Hg (at first 2.55 Å away) move about 0.6 Å outwards. At a charge of 0, its nearest Cd (at first 2.54 Å away) moves about 0.7 Å outwards, and its 3 nearest Hg (at first 2.55 Å away) move about 0.7 Å inwards.", "These energies put the crystal 36 meV per atom above its competing phases of other formulas, so it is taken as level with them, which narrows the chemical potentials' range or fixes them.", "No run was made at a negative charge, since the search stops where PBEsol shows no level of the defect's own for more electrons, so such a state isn't ruled out.", "With the Fermi level less than 0.12 eV above the valence-band top its energy is below zero, so it would form until it had pushed the Fermi level back.", "Another form of this crystal is 1 meV per atom lower, so this one may be unstable to a distortion that this supercell can't hold.", "The remaining notes are on the crystal's structure and ground state.", "In r²SCAN+rVV10, a gap as narrow as this crystal's is often half the real one, or less."]}, "run_times": {"this_property": ["Our DFT code, r²SCAN single point, 2 runs (16 atoms): 17 s (24 k-points) and 50 s (96 k-points) on 4 vCPUs (AMD EPYC).", "Our DFT code, r²SCAN single point with band energies (16 atoms, 72 k-points, bands at 93 k-points): 28 s on 16 vCPUs (AMD EPYC).", "Our DFT code, r²SCAN single point with band energies (16 atoms, 72 k-points, bands at 4 k-points): 35 s on 4 vCPUs (AMD EPYC).", "Our DFT code, HSE06 single point (16 atoms, 54 k-points): 2.0 min on 32 vCPUs (AMD EPYC).", "Our DFT code, r²SCAN single point with band energies (16 atoms, 54 k-points, bands at 4 k-points): 30 s on 4 vCPUs (AMD EPYC).", "Our DFT code, r²SCAN DFPT permittivity and Born charges with their ground state (16 atoms, 24 k-points): 4.3 min on 16 vCPUs (AMD EPYC).", "Our DFT code, r²SCAN DFPT Γ-point phonons with their ground state (16 atoms, 24 k-points): 37 min on 16 vCPUs (AMD EPYC).", "pydefect, finite-size charge corrections, 7 runs: 2 to 3 s each on 4 vCPUs (AMD EPYC), summing to 16 s.", "Its runs, timed or not, include those on the perfect crystal, and any on an element, but not those behind its hull of competing phases."]}}